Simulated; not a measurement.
{"formula": "Nb2S9", "space_group": "P-1", "property": "point defect", "of": {"defect": "O on S's site", "site": ["S", "2i", 0.4398, 0.7371, 0.8947]}, "method": {"name": "r²SCAN+rVV10 supercell at one k-point, searched from several starting structures in PBEsol, corrected for its size, and set against HSE06's band edges", "program": "VASP 6.6.1, with our DFT code for the band edges and the permittivity, and pydefect 0.10.1 for the correction"}, "notes": ["O₂ is taken as no richer than at 1000 K and 1 bar, and all else is at 0 K.", "The remaining notes are on the crystal's structure and ground state.", "The gap in r²SCAN+rVV10 is typically 20 to 30% too narrow, by our tests."], "caution": "Some of these results are doubtful; see the notes after them.", "values": {"host_band_gap_eV": 2.04, "stable_charges": [0], "further_charges_may_be_stable": true, "transition_levels": [], "formation_energy_with_fermi_level_at_valence_band_top_eV": {"+1": 1.79, "0": 1.62}, "formation_energy_with_fermi_level_in_mid_gap_eV": 1.62, "growth_for_these_energies": {"favours_the_defect": "most", "chemical_potentials_from_elements_at_0_K_eV": {"O": -2.55, "S": 0.0}, "in_equilibrium_with": ["the phases into which the crystal would decompose, in its place", "elemental S", "solid NbS₃ from the Materials Project", "solid Nb₂O₅ from the Materials Project"]}}, "structure": {"cell": {"a": 7.793, "b": 8.143, "c": 7.886, "alpha": 98.66, "beta": 91.12, "gamma": 94.31}, "sites": [["Nb", "2i", 0.0921, 0.1371, 0.1006], ["Nb", "2i", 0.4133, 0.3958, 0.3591], ["S", "2i", 0.0087, 0.5847, 0.7934], ["S", "2i", 0.0323, 0.8592, 0.1928], ["S", "2i", 0.0916, 0.3104, 0.4102], ["S", "2i", 0.1781, 0.0031, 0.8114], ["S", "2i", 0.2301, 0.4304, 0.084], ["S", "2i", 0.3503, 0.6933, 0.4632], ["S", "2i", 0.3978, 0.0927, 0.2061], ["S", "2i", 0.4258, 0.3343, 0.6635], ["S", "2i", 0.4398, 0.7371, 0.8947]], "relaxed_in": "r²SCAN+rVV10", "starting_structure": "a guess, made by putting other elements into another crystal's structure, and relaxing or resizing it with learned potentials"}, "ground_state": {"method": "r²SCAN+rVV10", "program": "our DFT code", "energy_above_hull_meV_per_atom": 26, "magnetic_order": "none"}, "notes_on_the_results": {"notes": ["Charges from +2 to −2 were calculated, in a supercell of 66 atoms whose images lie 11.2 Å apart. There, at one mean-value k-point, away from Γ, VASP relaxed 18 defect structures with PBEsol, and then, with r²SCAN+rVV10, the best at each charge that the defect held. A relaxation stops, often at its first step in the second functional, once it is predicted to gain under 4 meV more in the first or 8 meV in the second, and that gain is counted. One that runs out of steps may have up to 50 meV left. The size correction (after Kumagai and Oba) uses a static permittivity of 5.3 to 9.1 by axis. Of three sites it is on the one that is lowest at a charge of 0, by 0.06 and 0.07 eV in PBEsol. Its other charges were started only there, and on another site its levels may differ. Of the nine sites that S has, only three were calculated.", "Aligned by the mean electrostatic potential, HSE06's valence-band top lies 0.35 eV below r²SCAN+rVV10's, and its conduction-band bottom 0.37 eV above r²SCAN+rVV10's, whose gap is 1.33 eV with the supercell's settings. Unless it is said below, a deep level stays put while those edges move, so its depth changes by that edge's shift.", "No positive state was found to be stable in the gap (though the crossing (+1/0) lies only 0.17 eV inside the valence band).", "At a charge of 0, it has 1 S at 1.67 Å and 1 Nb at 2.07 Å, where S had 1 S at 2.06 Å and 1 Nb at 2.47 Å, and lies 0.4 Å off the site. At a charge of −1, with one unpaired electron and 72% of the atoms' spin on two S, it has 1 S at 1.67 Å and 1 Nb at 2.07 Å, where S had 1 S at 2.06 Å and 1 Nb at 2.47 Å, and lies 0.4 Å off the site. At a charge of −2, it has 1 S at 1.65 Å and 1 Nb at 2.07 Å, where S had 1 S at 2.06 Å and 1 Nb at 2.47 Å, and lies 0.4 Å off the site, and one S atom has moved 0.7 Å off its site.", "These energies put the crystal 26 meV per atom above its competing phases of other formulas, which is within the functional's error, so it is taken as level with them, which narrows the chemical potentials' range or fixes them.", "The following capture's numbers are only for information, and aren't settled, since the energy of one of its two charges isn't. At a charge of −1 the defect can capture a hole from the valence-band top, which frees 1.25 eV. Its luminescence isn't settled, since with the atoms held the charge of 0 didn't stay on the defect, so these numbers are only for information. The atoms then move, by 4.7 amu^½ Å in mass-weighted distance, and give 0.76 eV to phonons, so the emission peaks at 0.49 eV. By the forces that set off that motion, the phonons' mean energy is 16 meV, and so the Huang–Rhys factor is 47. That makes the band 0.26 eV wide at half its height in the cold, and 0.47 eV at 300 K. The two states' parabolas cross 0.08 eV up, which is the classical barrier to capture without light. Any error in HSE06's gap passes into these energies.", "At a charge of −1, but for the move of the conduction-band bottom to HSE06's, electrons are bound hardly more deeply than in the perfect crystal, if at all, and may lie on the host. So that charge isn't counted. Whether a charge more negative than 0 is stable isn't known, since that turns on an energy that this method can't give.", "These numbers aren't settled, and are only for information. With the Fermi level at the valence-band top, the formation energy came out at 2.87 eV at a charge of −1 and 4.18 eV at −2. Counted from the valence-band top, the runs put the level (0/−1) at 1.25 eV and the level (−1/−2) at 1.31 eV.", "At a charge of +1, where it isn't stable, the last carriers may be the band's own, which only so small a cell holds near the defect. An electron that might trap itself beside it wasn't sought. Only the nearest neighbours are listed, so longer bonds may be left out."], "on_the_method": {"known_error": "This sort of defect wasn't checked systematically, but donors' levels deeper than 0.1 eV were 0.4 eV from measured ones on average, and anion vacancies' 0.6 eV; formation energies were 0.5 eV off for Schottky and Frenkel pairs, nearly all in halides, and a like calculation of neutral oxygen vacancies was 0.8 eV off."}}, "run_times": {"this_property": ["Our DFT code, r²SCAN single point (22 atoms, 3×3×3 k-mesh): 8 s on 4 vCPUs (AMD EPYC).", "Our DFT code, r²SCAN single point (22 atoms, 90 k-points): 12 s on 16 vCPUs (AMD EPYC).", "Our DFT code, r²SCAN single point with band energies, 3 runs (22 atoms, 3×3×3 k-mesh): from 7 s (bands at 15 k-points) to 18 s (bands at 107 k-points) on 16 vCPUs (AMD EPYC), summing to 35 s.", "Our DFT code, HSE06 single point with band energies (22 atoms, 36 k-points, bands at 3 k-points): 4.4 min on 32 vCPUs (AMD EPYC).", "Our DFT code, r²SCAN single point with band energies (22 atoms, 48 k-points, bands at 4 k-points): 10 s on 16 vCPUs (AMD EPYC).", "Our DFT code, r²SCAN DFPT Γ-point phonons, permittivity and Born charges with their ground state (22 atoms, 48 k-points, further k-points of its own for the field's response): 2.6 min on 16 vCPUs (AMD EPYC).", "pydefect, finite-size charge corrections, 17 runs: 2 to 4 s each on 4 vCPUs (AMD EPYC), summing to 47 s.", "Its runs, timed or not, include those on the perfect crystal, and any on an element, but not those behind its hull of competing phases."]}}